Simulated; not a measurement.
{"formula": "Eu2Ta2O7Cl2", "space_group": "C2/m", "property": "relaxed structure and formation energy", "method": {"name": "r²SCAN", "program": "dft", "known_error": "On oxides and halides in our tests, it missed measured formation enthalpies by 0.07 eV per atom and volumes by 1% on average. Its competing phases and elements may have used any of our builds. Put on one zero, their energies agreed within 0.13 meV per atom in nine of ten, but about one magnetic run in fifty ended in another state."}, "notes": ["A learned potential took the relaxation's first steps, and DFT finished it. No distortion of lower symmetry was looked for, except any that an order of spins or orbitals brings, so the crystal may be unstable against one.", "The values with spin–orbit coupling rest on a further run, with no atom moved and the spins started along c. All the others leave it out.", "The hull is built from a list of measured and predicted phases of these elements, in the same method. Most of those were relaxed by a learned potential and then loosely by DFT, which in a few left the potential's cell as it was.", "In our tests the cohesive energies of 22 transition metals missed by 0.4 eV per atom on average, and a compound carries its elements' errors in proportion.", "A label such as O1 counts that element's sites, in the structure's order.", "Our list of phases has no other structure of this formula, so none was compared.", "r²SCAN puts Eu's filled 4f levels too high, which narrows the gap of a compound of divalent Eu or closes it, and its volume can be 5% too small. It also binds trivalent Eu too weakly, by about 0.6 eV for each Eu atom beyond its usual error, in our test against measurement.", "Beside the open 4f shell of trivalent Ce, Eu or Yb, the gap in r²SCAN usually opens at the 4f levels, and was 4 to 8 times too narrow in our tests on five oxides.", "r²SCAN can choose the wrong magnetic order, or give one to a crystal that really has none."], "caution": "Some of these results are doubtful; see the notes after them.", "values": {"formation_energy_eV_per_atom": -3.033, "energy_above_hull_meV_per_atom": 5, "cohesive_energy_eV_per_atom": 6.32, "band_gap_eV": 0.38, "gap_is_direct": false, "least_direct_gap_eV": 0.42, "density_g_per_cm3": 7.49, "volume_Å3_per_atom": 14.47, "magnetic_order": "ferromagnetic", "kind_of_order_is_decided_in_this_method": false, "net_moment_μB_per_formula_unit": 12.0, "formation_energy_with_spin_orbit_eV_per_atom": -3.041, "band_gap_with_spin_orbit_eV": 0.4, "dimensions_of_bonding": 3, "is_polar": false, "nearest_neighbours_Å": {"Ta–O": 1.91, "Eu–O": 2.35, "Eu–Cl": 2.84}, "neighbours": {"Eu": "6 O at 2.35 to 2.61 Å and 3 Cl (2 at 2.84 and 1 at 2.87 Å)", "Ta": "6 O at 1.91 to 2.24 Å [TaO₆ octahedron, uneven bonds, angles 72 to 107°]", "O1": "2 Ta at 1.91 Å (180° apart)", "O2": "2 Ta at 1.92 and 2.24 Å (105° apart) and 2 Eu at 2.61 Å", "O3": "1 Ta at 2.00 Å and 3 Eu (1 at 2.35 and 2 at 2.43 Å)", "O4": "2 Ta at 1.97 Å (164° apart) and 1 Eu at 2.42 Å", "Cl": "3 Eu (2 at 2.84 and 1 at 2.87 Å)"}, "shortest_distances_of_other_pairs_Å": {"Ta–Ta": 3.31, "Eu–Ta": 3.33, "Eu–Eu": 3.84}, "lowest_mixture_of_other_formulas": [{"formula": "EuTaO4", "space_group": "P2/c", "share_of_atoms": 0.492, "formation_energy_eV_per_atom": -3.255, "structure_is_from": "the Materials Project"}, {"formula": "EuTa7O19", "space_group": "P-6c2", "share_of_atoms": 0.277, "formation_energy_eV_per_atom": -3.145, "structure_is_by_analogy": true}, {"formula": "Eu2Cl5", "space_group": "C2/c", "share_of_atoms": 0.215, "formation_energy_eV_per_atom": -2.617, "structure_is_by_analogy": true}, {"formula": "O2", "space_group": "C2/m", "share_of_atoms": 0.015, "formation_energy_eV_per_atom": -0.028, "structure_is_from": "the Materials Project"}], "energy_above_that_mixture_meV_per_atom": 5}, "structure": {"cell": {"a": 15.417, "b": 3.9, "c": 6.853, "beta": 114.01}, "sites": [["Eu", "4i", 0.3051, 0, 0.3372], ["Ta", "4i", 0.0344, 0, 0.3007], ["O", "2a", 0, 0, 0], ["O", "4i", 0.0808, 0, 0.6558], ["O", "4i", 0.1765, 0, 0.4371], ["O", "4i", 0.4511, 0, 0.6583], ["Cl", "4i", 0.3208, 0, 0.9336]], "relaxed_in": "r²SCAN", "before_relaxation": {"source": "a calculated one, made by putting other elements into a structure from the Materials Project or the Crystallography Open Database and relaxing it with the learned potential PET-OMat", "space_group": "C2/m", "cell": {"a": 15.601, "b": 3.937, "c": 6.919, "beta": 113.47}, "sites": [["Eu", "4i", 0.3057, 0, 0.3365], ["Ta", "4i", 0.0347, 0, 0.3002], ["O", "2a", 0, 0, 0], ["O", "4i", 0.0805, 0, 0.6533], ["O", "4i", 0.1749, 0, 0.431], ["O", "4i", 0.4534, 0, 0.6639], ["Cl", "4i", 0.3179, 0, 0.9315]]}}, "notes_on_the_results": {"notes": ["Through its 6 O and 3 Cl, Eu shares faces with 2 Eu and 2 Ta, edges with 4 Eu, and corners with 3 Ta. Through its 6 O, Ta shares faces with 2 Eu, an edge with 1 Ta, and corners with 3 Eu and 3 Ta (Ta–O–Ta 164 to 180°).", "The formation energy is relative to distorted bcc Eu (antiferromagnetic in r²SCAN), bcc Ta, O₂ molecules and Cl₂ molecules.", "The relaxed crystal is itself among the listed phases, one built by analogy with a form of Sm₂Ta₂O₇Cl₂.", "Its Eu has a moment of about 6 μB, which marks it as trivalent, or nearly so. The real trivalent ion has no moment in its ground state, since its orbital moment, which is left out here, cancels its spin. r²SCAN also puts its one empty majority-spin 4f level at or just above the Fermi level, which closes any real gap or makes it far too narrow.", "The magnetic order is undecided, since the lowest states are too close to rank with confidence.", "The gap depends on the order: in r²SCAN and on the same k-points, another state, with opposed spins and no net moment, has a gap that is 0.06 eV wider.", "The band gap is indirect, from a point near k = (0.98, 0.31, −0.5) to a point near k = (0.47, 0, −0.09). Both edges of the gap belong to the majority spin. The least direct gap within one spin lies at Γ. Here k is in the reciprocal axes of the conventional cell."]}, "run_times": {"relaxation_and_ground_state": ["r²SCAN single point, 7 runs (13 atoms, spin-polarised): from 15 s (64 k-points, light settings) to 33 s (80 k-points, light settings) on 4 vCPUs, summing to 3.0 min.", "r²SCAN single point, 13 runs (spin-polarised): from 12 s (26 atoms, 30 k-points, light settings) to 48 s (52 atoms, 24 k-points, light settings) on 16 vCPUs, summing to 3.9 min.", "r²SCAN relaxation (13 atoms, 120 k-points, spin-polarised, 6 steps): 16 s on 16 vCPUs (AMD EPYC).", "r²SCAN single point with band energies, 3 runs (13 atoms, 192 k-points, spin-polarised): from 11 s (bands at 15 k-points) to 27 s (bands at 206 k-points) on 16 vCPUs (AMD EPYC), summing to 54 s.", "r²SCAN single point with band energies (13 atoms, 60 k-points, bands at 18 k-points, spin-polarised): 24 s on 4 vCPUs (AMD EPYC).", "r²SCAN+SOC single point with band energies (13 atoms, 60 k-points, bands at 18 k-points): 20 s on 16 vCPUs (AMD EPYC).", "Together these used 99 vCPU-minutes."]}}